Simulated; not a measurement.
{"material": "amorphous Zr₇₂Lu₁₅Si₁₃ oxide", "family": "amorphous high-κ oxides", "design": {"base": "Zr", "second": "Si", "second_percent": 13, "third": "Lu", "third_percent": 15, "fourth": null, "fourth_percent": 0, "nitrogen": 0}, "nominal_atomic_percent": {"Lu": 5.13, "O": 65.81, "Si": 4.44, "Zr": 24.62}, "method": "One cell of this glass, which learned potentials quenched from the melt and DFT then relaxed. One cell's values scatter about the glass's. Springs kept the hot anions from pairing. So fast a quench leaves more disorder than a real glass has, and the composition may really crystallise or unmix. VASP then calculated the cells in r²SCAN+rVV10 at one k-point, without spin. A cell counts as relaxed if no force is over 0.15 eV/Å. A learned potential proposes how the ions follow a strain or a field, and directions in which it slides are pinned. That can leave one cell's modulus a fifth too high. The moduli are Voigt's averages, an upper bound. Neighbours are counted within 1.32 times the cation's usual distance to its three nearest anions, and their means are over the cations. The mean bond length averages each kind of bond's median. The formation energy is from the elements' crystals and molecules, whose runs had their own cutoff and k-meshes, with no correction. The electrons' responses are plain r²SCAN's. The spectrum is of independent electrons on a finer mesh, with the empty bands raised by HSE06's shift. Tauc's line is fitted where α is 30,000 to 200,000 per cm, and no gap is given where it ends well below the cells' lowest transitions. The index is at 633 nm, from ε∞ in a finite field, with that spectrum's dispersion.", "check_against_measurements": {"summary": "Against measurements on dense films and bulk glasses of oxides and oxynitrides, this method's mean error, and its root-mean-square error in a change, were: density 1% low and 5% (45 cases); Young's modulus 18% low and 21% (29 cases); index 1% high and 3% (34 cases); dielectric constant κ 3% low and 37% (76 cases); Tauc gap 13% low and 23% (31 cases, and 1 with no value). Over amorphous materials of all sorts, they were 1% high and 2% for 50 bond lengths, and 1% high and 13% for 53 coordination numbers. No formation energy or thermal conductivity was compared.", "properties": {"density": {"bar": "met", "least_change_taken_as_resolved": "12%"}, "Young's modulus": {"bar": "missed, with an error in a change of 21% (23% among films), against a bar of 11% and 64% for predicting no change", "least_change_taken_as_resolved": "26%"}, "refractive index": {"bar": "missed, with an error in a change of 4.1% among films, against a bar of 3.5% and 19% for predicting no change", "least_change_taken_as_resolved": "7%"}, "dielectric constant κ": {"bar": "missed, with an error in a change of 37% (45% among films), against a bar of 15% and 90% for predicting no change", "least_change_taken_as_resolved": "57%"}, "Tauc gap": {"bar": "missed, with an error in a change of 23%, against a bar of 9% and 39% for predicting no change", "least_change_taken_as_resolved": "26%"}, "mean bond length": {"bar": "missed, with an error in a change of 2.7% among films, against a bar of 2% and 22% for predicting no change", "least_change_taken_as_resolved": "4%"}, "mean coordination number": {"bar": "missed, with an error in a change of 13% (15% among films), against a bar of 10% and 69% for predicting no change", "least_change_taken_as_resolved": "17%"}}}, "known_limit": "In the comparison with measurements, five of nine films with much La or Zr had a calculated κ of 1.6 to 1.8 times the measured one, though two of LaLuO₃ had a third too little. So a rise in κ that comes from adding either may not be real.", "atoms_in_the_cell": {"Lu": 4, "O": 64, "Si": 5, "Zr": 24}, "density_g_per_cm3": 5.449, "youngs_modulus_gpa": 120.32, "mean_coordination": 6.091, "mean_bond_length_angstrom": 2.101, "formation_energy_ev_per_atom": -3.569, "static_dielectric_constant": 18.239, "refractive_index": 2.061, "tauc_gap_ev": 5.206, "bulk_modulus_gpa": 108.294, "shear_modulus_gpa": 45.755, "electronic_dielectric_constant": 4.116, "hse06_gap_between_levels_at_gamma_ev": 5.124, "failures": [], "structure_from_the_learned_potential": {"cubic_cell_side_angstrom": 10.738, "positions_angstrom": {"Lu": [[2.402, 0.263, 1.118], [5.914, 8.61, 8.933], [7.446, 1.101, 8.674], [9.802, 1.114, 6.019]], "O": [[10.293, 9.737, 7.696], [3.865, 4.332, 3.816], [1.252, 4.74, 7.69], [5.95, 1.944, 10.146], [4.24, 7.057, 4.581], [2.89, 2.131, 4.717], [7.161, 7.283, 10.134], [1.911, 2.249, 1.677], [4.349, 0.147, 10.714], [0.767, 10.453, 5.317], [8.236, 2.407, 5.185], [0.127, 2.073, 3.914], [5.735, 8.549, 6.64], [9.156, 2.075, 7.978], [9.199, 8.885, 5.338], [4.762, 6.657, 8.198], [6.083, 4.961, 10.455], [9.994, 4.597, 1.865], [0.241, 6.996, 4.202], [0.254, 3.509, 10.4], [9.54, 8.514, 2.548], [10.259, 3.547, 6.291], [3.824, 10.374, 2.461], [3.863, 3.461, 9.21], [4.23, 4.817, 6.748], [5.711, 1.644, 4.937], [2.083, 7.729, 8.787], [2.341, 4.693, 2.03], [4.314, 3.53, 1.187], [2.239, 1.62, 9.949], [2.301, 8.564, 3.732], [9.046, 0.316, 3.532], [9.915, 6.841, 10.428], [8.925, 5.253, 5.158], [0.635, 10.599, 2.454], [6.522, 3.026, 7.734], [8.322, 3.393, 0.094], [7.497, 3.232, 2.769], [2.017, 6.679, 6.087], [7.054, 5.656, 7.508], [6.528, 10.029, 4.227], [5.832, 5.073, 2.293], [2.804, 10.478, 7.972], [10.027, 7.143, 7.223], [6.331, 1.184, 1.749], [7.749, 0.239, 6.69], [7.039, 6.998, 4.666], [6.963, 10.282, 10.355], [6.314, 4.49, 5.199], [3.933, 6.459, 1.84], [6.05, 8.373, 2.385], [7.973, 6.544, 2.237], [9.286, 4.711, 8.288], [1.308, 7.116, 1.753], [3.932, 10.182, 5.353], [1.293, 4.786, 4.52], [9.857, 1.875, 1.461], [5.538, 0.032, 8.228], [8.054, 8.39, 7.953], [4.584, 7.944, 10.625], [0.97, 1.6, 7.227], [2.555, 5.554, 10.077], [1.653, 9.338, 10.693], [4.003, 1.845, 6.942]], "Si": [[9.326, 8.628, 6.954], [4.096, 4.812, 2.24], [9.781, 3.377, 0.794], [5.889, 0.501, 0.332], [10.323, 1.052, 2.774]], "Zr": [[8.659, 6.549, 8.867], [7.586, 5.101, 3.7], [1.312, 9.518, 8.758], [1.787, 3.189, 3.441], [2.743, 6.049, 7.813], [10.074, 6.68, 1.619], [0.106, 5.549, 5.964], [2.432, 3.561, 0.107], [2.295, 6.527, 3.839], [2.637, 7.362, 0.192], [7.763, 8.479, 3.566], [6.476, 3.35, 0.979], [2.414, 0.658, 6.065], [8.147, 3.88, 6.657], [5.573, 6.607, 6.07], [4.581, 3.23, 5.466], [5.518, 4.61, 8.592], [0.116, 3.144, 8.256], [0.321, 9.041, 3.923], [6.002, 6.873, 1.013], [5.813, 10.583, 6.22], [3.991, 1.39, 8.944], [7.266, 1.397, 3.719], [4.414, 9.105, 3.688]]}}, "structure_relaxed_by_dft": {"cubic_cell_side_angstrom": 10.729, "positions_angstrom": {"Lu": [[2.371, 0.275, 1.084], [5.904, 8.62, 8.945], [7.441, 1.113, 8.677], [9.809, 1.093, 6.008]], "O": [[10.264, 9.78, 7.663], [3.826, 4.394, 3.837], [1.276, 4.694, 7.688], [5.908, 1.958, 10.151], [4.271, 7.053, 4.597], [2.912, 2.125, 4.667], [7.165, 7.275, 10.126], [1.878, 2.263, 1.655], [4.305, 0.162, 10.673], [0.796, 10.416, 5.29], [8.226, 2.393, 5.169], [0.129, 2.033, 3.901], [5.734, 8.53, 6.648], [9.15, 2.093, 7.98], [9.18, 8.892, 5.326], [4.78, 6.63, 8.229], [6.084, 4.97, 10.472], [9.963, 4.574, 1.883], [0.256, 6.986, 4.263], [0.236, 3.519, 10.393], [9.553, 8.48, 2.549], [10.272, 3.492, 6.28], [3.791, 10.305, 2.418], [3.859, 3.517, 9.209], [4.264, 4.821, 6.747], [5.707, 1.631, 4.961], [2.122, 7.74, 8.752], [2.317, 4.708, 2.031], [4.293, 3.551, 1.193], [2.202, 1.676, 9.897], [2.328, 8.527, 3.758], [9.015, 0.294, 3.496], [9.924, 6.798, 10.403], [8.933, 5.231, 5.168], [0.621, 10.565, 2.42], [6.524, 3.008, 7.744], [8.296, 3.385, 0.082], [7.481, 3.214, 2.762], [2.051, 6.628, 6.101], [7.068, 5.637, 7.5], [6.528, 10.021, 4.22], [5.82, 5.077, 2.317], [2.815, 10.488, 7.947], [10.029, 7.174, 7.218], [6.265, 1.19, 1.765], [7.762, 0.219, 6.697], [7.052, 6.981, 4.671], [6.926, 10.29, 10.355], [6.326, 4.467, 5.198], [3.929, 6.469, 1.828], [6.052, 8.357, 2.402], [7.974, 6.532, 2.237], [9.343, 4.739, 8.219], [1.293, 7.15, 1.761], [3.951, 10.183, 5.342], [1.248, 4.755, 4.527], [9.84, 1.862, 1.442], [5.514, 0.072, 8.199], [8.04, 8.396, 7.959], [4.582, 7.959, 10.635], [0.978, 1.557, 7.21], [2.513, 5.584, 10.085], [1.628, 9.344, 10.641], [3.934, 1.928, 6.938]], "Si": [[9.3, 8.651, 6.944], [4.08, 4.835, 2.25], [9.758, 3.373, 0.787], [5.838, 0.512, 0.342], [10.299, 1.027, 2.751]], "Zr": [[8.663, 6.548, 8.841], [7.598, 5.083, 3.702], [1.312, 9.515, 8.697], [1.764, 3.192, 3.434], [2.759, 6.01, 7.855], [10.072, 6.658, 1.604], [0.1, 5.522, 5.999], [2.415, 3.601, 0.105], [2.321, 6.493, 3.929], [2.628, 7.402, 0.203], [7.778, 8.469, 3.572], [6.45, 3.347, 0.992], [2.429, 0.659, 6.02], [8.161, 3.852, 6.658], [5.595, 6.579, 6.079], [4.58, 3.232, 5.456], [5.54, 4.61, 8.602], [0.156, 3.099, 8.247], [0.35, 9.002, 3.908], [6.008, 6.864, 1.018], [5.839, 10.541, 6.209], [3.969, 1.43, 8.909], [7.25, 1.384, 3.715], [4.419, 9.074, 3.678]]}}, "run_times": ["melt and quench on the learned potential PET-MAD-S 1.6 (with VASP's single points, to correct its pressure), 6 runs (97 to 102 atoms): 4,514 to 10,082 s each on 4 vCPUs (AMD EPYC, Intel Xeon).", "r²SCAN+rVV10 relaxation in VASP, 6 runs (97 to 102 atoms): 947 to 2,059 s each on 16 vCPUs (AMD EPYC, Intel Xeon).", "r²SCAN response to a field in VASP, 4 runs (97 to 102 atoms): 1,706 to 4,691 s each on 16 vCPUs (AMD EPYC, Intel Xeon).", "r²SCAN+rVV10 force constants in VASP, 4 runs (97 to 102 atoms): 717 to 924 s each on 16 vCPUs (AMD EPYC).", "r²SCAN+rVV10 elastic constants in VASP, 6 runs (97 to 102 atoms): 918 to 2,754 s each on 16 vCPUs (AMD EPYC, Intel Xeon).", "HSE06 levels in VASP, 4 runs (97 to 102 atoms): 320 to 583 s each on 16 vCPUs (AMD EPYC).", "r²SCAN optical spectrum in VASP, 4 runs (97 to 102 atoms): 659 to 1,266 s each on 16 vCPUs (AMD EPYC, Intel Xeon)."]}